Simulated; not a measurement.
{"material": "amorphous B₆₂Si₃₈ oxide", "family": "silicate glasses and oxynitrides", "design": {"base": "B", "second": "Si", "second_percent": 38, "third": null, "third_percent": 0, "fourth": null, "fourth_percent": 0, "nitrogen": 0}, "nominal_atomic_percent": {"B": 23.05, "O": 62.83, "Si": 14.13}, "method": "One cell of this glass, which learned potentials quenched from the melt and DFT then relaxed. One cell's values scatter about the glass's. Springs kept the hot anions from pairing. So fast a quench leaves more disorder than a real glass has, and the composition may really crystallise or unmix. VASP then calculated the cells in r²SCAN+rVV10 at one k-point, without spin. A cell counts as relaxed if no force is over 0.15 eV/Å. A learned potential proposes how the ions follow a strain or a field, and directions in which it slides are pinned. That can leave one cell's modulus a fifth too high. The moduli are Voigt's averages, an upper bound. Neighbours are counted within 1.32 times the cation's usual distance to its three nearest anions, and their means are over the cations. The mean bond length averages each kind of bond's median. The formation energy is from the elements' crystals and molecules, whose runs had their own cutoff and k-meshes, with no correction. The electrons' responses are plain r²SCAN's. The spectrum is of independent electrons on a finer mesh, with the empty bands raised by HSE06's shift. Tauc's line is fitted where α is 30,000 to 200,000 per cm, and no gap is given where it ends well below the cells' lowest transitions. The index is at 633 nm, from ε∞ in a finite field, with that spectrum's dispersion.", "check_against_measurements": {"summary": "Against measurements on dense films and bulk glasses of oxides and oxynitrides, this method's mean error, and its root-mean-square error in a change, were: density 1% low and 5% (45 cases); Young's modulus 18% low and 21% (29 cases); index 1% high and 3% (34 cases); dielectric constant κ 3% low and 37% (76 cases); Tauc gap 13% low and 23% (31 cases, and 1 with no value). Over amorphous materials of all sorts, they were 1% high and 2% for 50 bond lengths, and 1% high and 13% for 53 coordination numbers. No formation energy or thermal conductivity was compared.", "properties": {"density": {"bar": "met", "least_change_taken_as_resolved": "12%"}, "Young's modulus": {"bar": "missed, with an error in a change of 21% (23% among films), against a bar of 11% and 64% for predicting no change", "least_change_taken_as_resolved": "26%"}, "refractive index": {"bar": "missed, with an error in a change of 4.1% among films, against a bar of 3.5% and 19% for predicting no change", "least_change_taken_as_resolved": "7%"}, "dielectric constant κ": {"bar": "missed, with an error in a change of 37% (45% among films), against a bar of 15% and 90% for predicting no change", "least_change_taken_as_resolved": "57%"}, "Tauc gap": {"bar": "missed, with an error in a change of 23%, against a bar of 9% and 39% for predicting no change", "least_change_taken_as_resolved": "26%"}, "mean bond length": {"bar": "missed, with an error in a change of 2.7% among films, against a bar of 2% and 22% for predicting no change", "least_change_taken_as_resolved": "4%"}, "mean coordination number": {"bar": "missed, with an error in a change of 13% (15% among films), against a bar of 10% and 69% for predicting no change", "least_change_taken_as_resolved": "17%"}}}, "atoms_in_the_cell": {"B": 24, "O": 64, "Si": 14}, "density_g_per_cm3": 1.911, "youngs_modulus_gpa": 30.705, "mean_coordination": 3.368, "mean_bond_length_angstrom": 1.479, "formation_energy_ev_per_atom": -2.687, "bulk_modulus_gpa": 20.863, "shear_modulus_gpa": 12.236, "failures": [], "structure_from_the_learned_potential": {"cubic_cell_side_angstrom": 11.259, "positions_angstrom": {"B": [[10.572, 4.922, 9.68], [0.152, 8.548, 8.081], [9.884, 6.625, 8.129], [5.253, 6.374, 1.156], [3.599, 4.872, 3.908], [8.401, 7.85, 6.32], [5.872, 7.891, 6.009], [8.716, 2.425, 8.233], [0.954, 2.987, 6.469], [1.424, 3.926, 10.01], [1.743, 0.027, 0.972], [0.779, 7.302, 4.33], [2.195, 6.082, 10.9], [4.4, 8.682, 1.671], [8.605, 4.358, 3.012], [5.678, 8.439, 8.469], [4.18, 9.137, 5.246], [3.062, 6.18, 8.69], [10.035, 1.583, 6.453], [4.456, 0.369, 5.182], [5.1, 8.951, 10.685], [7.31, 8.244, 10.169], [5.009, 5.425, 10.021], [9.977, 1.34, 10.305]], "O": [[0.5, 4.504, 9.162], [10.374, 4.685, 11.026], [10.017, 2.074, 0.198], [2.831, 9.028, 5.44], [9.063, 2.442, 6.924], [4.9, 6.303, 11.082], [7.517, 2.922, 8.641], [0.975, 6.818, 5.585], [4.162, 9.125, 0.385], [2.077, 0.231, 10.913], [9.676, 0.275, 6.272], [0.506, 10.827, 1.288], [0.288, 5.521, 2.42], [6.352, 1.829, 10.757], [10.459, 9.535, 7.908], [3.828, 2.166, 11.2], [4.798, 10.345, 5.473], [4.293, 0.734, 3.876], [0.298, 9.779, 5.58], [0.766, 4.308, 6.192], [10.747, 7.515, 3.902], [4.212, 9.564, 2.7], [4.83, 7.42, 1.933], [9.63, 5.498, 8.88], [8.928, 9.04, 5.877], [7.152, 7.511, 5.866], [7.38, 3.892, 3.362], [9.636, 1.9, 9.112], [2.153, 4.686, 10.879], [2.138, 11.194, 6.825], [5.161, 0.38, 1.387], [5.506, 2.902, 1.803], [4.994, 8.058, 4.974], [7.989, 3.796, 11.133], [6.039, 5.438, 1.731], [11.032, 7.298, 8.453], [2.467, 5.973, 7.507], [9.561, 7.068, 1.552], [9.098, 5.492, 3.576], [5.27, 8.206, 7.219], [4.27, 1.28, 6.189], [3.007, 5.121, 5.097], [9.256, 9.757, 1.065], [8.519, 7.789, 10.551], [4.777, 8.963, 9.361], [0.028, 2.019, 6.164], [1.808, 7.349, 3.406], [9.38, 3.714, 2.079], [2.157, 2.596, 6.989], [4.341, 5.708, 8.862], [5.738, 4.295, 10.036], [2.404, 6.759, 9.749], [10.954, 8.727, 11.043], [3.425, 1.154, 8.771], [2.584, 0.291, 2.003], [4.866, 4.382, 3.901], [6.417, 8.751, 11.076], [2.959, 5.077, 2.698], [9.047, 6.952, 7.116], [10.312, 0.028, 10.337], [1.57, 2.584, 9.939], [2.057, 6.726, 0.828], [6.962, 8.133, 8.852], [1.451, 8.801, 7.725]], "Si": [[2.76, 1.516, 10.2], [4.073, 11.176, 2.493], [1.793, 6.141, 2.313], [5.227, 1.819, 0.663], [9.449, 3.568, 0.488], [5.93, 4.152, 2.71], [10.231, 6.395, 2.855], [1.716, 9.705, 6.395], [10.139, 9.994, 6.376], [3.007, 1.233, 7.205], [6.909, 3.209, 10.106], [1.833, 5.545, 6.112], [10.631, 10.273, 0.294], [9.527, 8.234, 0.467]]}}, "structure_relaxed_by_dft": {"cubic_cell_side_angstrom": 11.337, "positions_angstrom": {"B": [[10.665, 4.941, 9.699], [0.157, 8.597, 8.146], [9.96, 6.651, 8.139], [5.255, 6.432, 1.144], [3.627, 4.931, 3.93], [8.478, 7.912, 6.358], [5.931, 7.968, 6.052], [8.725, 2.432, 8.31], [0.971, 3.008, 6.553], [1.444, 3.936, 10.082], [1.758, 0.014, 0.977], [0.801, 7.348, 4.348], [2.204, 6.112, 10.968], [4.444, 8.755, 1.684], [8.655, 4.447, 2.977], [5.742, 8.453, 8.539], [4.195, 9.178, 5.302], [3.066, 6.22, 8.738], [10.095, 1.595, 6.554], [4.457, 0.343, 5.229], [5.17, 8.975, 10.767], [7.377, 8.229, 10.247], [5.016, 5.467, 10.09], [10.018, 1.373, 10.389]], "O": [[0.524, 4.501, 9.218], [10.442, 4.727, 11.048], [10.07, 2.131, 0.19], [2.843, 9.073, 5.504], [9.083, 2.424, 7.003], [4.895, 6.36, 11.144], [7.524, 2.934, 8.722], [1.005, 6.848, 5.595], [4.251, 9.211, 0.395], [2.095, 0.236, 10.998], [9.779, 0.274, 6.366], [0.512, 10.89, 1.281], [0.306, 5.576, 2.44], [6.392, 1.884, 10.884], [10.555, 9.606, 7.989], [3.856, 2.161, 11.28], [4.806, 10.392, 5.5], [4.274, 0.713, 3.924], [0.311, 9.834, 5.653], [0.817, 4.333, 6.261], [10.841, 7.565, 3.926], [4.25, 9.638, 2.715], [4.833, 7.473, 1.934], [9.735, 5.505, 8.874], [9.028, 9.109, 5.952], [7.219, 7.619, 5.892], [7.424, 3.983, 3.313], [9.638, 1.906, 9.197], [2.162, 4.714, 10.951], [2.152, 11.246, 6.903], [5.191, 0.42, 1.44], [5.492, 2.957, 1.829], [5.019, 8.1, 5.035], [8.043, 3.858, 11.17], [6.044, 5.488, 1.702], [11.092, 7.343, 8.485], [2.492, 6.047, 7.538], [9.703, 7.137, 1.534], [9.168, 5.57, 3.559], [5.348, 8.294, 7.271], [4.277, 1.241, 6.252], [3.028, 5.157, 5.121], [9.337, 9.815, 1.047], [8.607, 7.824, 10.624], [4.843, 8.972, 9.441], [0.004, 2.068, 6.299], [1.821, 7.411, 3.409], [9.43, 3.817, 2.035], [2.174, 2.582, 7.053], [4.344, 5.735, 8.927], [5.751, 4.338, 10.132], [2.394, 6.777, 9.805], [11.037, 8.818, 11.074], [3.437, 1.147, 8.844], [2.602, 0.255, 2.013], [4.906, 4.463, 3.909], [6.484, 8.738, 11.158], [2.977, 5.138, 2.721], [9.106, 6.984, 7.138], [10.369, 0.06, 10.436], [1.598, 2.593, 10.028], [2.075, 6.755, 0.824], [7.009, 8.083, 8.935], [1.461, 8.844, 7.789]], "Si": [[2.781, 1.515, 10.278], [4.092, 11.254, 2.523], [1.814, 6.196, 2.321], [5.249, 1.854, 0.697], [9.505, 3.635, 0.452], [5.954, 4.22, 2.704], [10.325, 6.459, 2.859], [1.734, 9.756, 6.463], [10.233, 10.07, 6.454], [3.017, 1.216, 7.274], [6.928, 3.255, 10.188], [1.864, 5.584, 6.149], [10.707, 10.355, 0.282], [9.626, 8.297, 0.443]]}}, "run_times": ["melt and quench on the learned potential PET-MAD-S 1.6 (with VASP's single points, to correct its pressure), 6 runs (97 to 102 atoms): 5,304 to 7,971 s each on 4 vCPUs (AMD EPYC, Intel Xeon).", "r²SCAN+rVV10 relaxation in VASP, 6 runs (97 to 102 atoms): 343 to 566 s each on 16 vCPUs (AMD EPYC, Intel Xeon).", "r²SCAN response to a field in VASP, 4 runs (97 to 102 atoms): 730 to 1,749 s each on 16 vCPUs (AMD EPYC, Intel Xeon).", "r²SCAN+rVV10 force constants in VASP, 4 runs (97 to 102 atoms): 485 to 731 s each on 16 vCPUs (AMD EPYC, Intel Xeon).", "r²SCAN+rVV10 elastic constants in VASP, 5 runs (97 to 102 atoms): 627 to 1,162 s each on 16 vCPUs (AMD EPYC, Intel Xeon).", "HSE06 levels in VASP, 4 runs (97 to 102 atoms): 75 to 159 s each on 16 vCPUs (AMD EPYC, Intel Xeon).", "r²SCAN optical spectrum in VASP, 4 runs (97 to 102 atoms): 345 to 592 s each on 16 vCPUs (AMD EPYC, Intel Xeon).", "r²SCAN response to a field in VASP (again, by damped steps, as the Born charges had missed their sum rule), 2 runs (97 to 102 atoms): 1,609 to 2,321 s each on 16 vCPUs (AMD EPYC).", "r²SCAN+rVV10 elastic constants in VASP, with no result: 656 s on 16 vCPUs (AMD EPYC)."]}